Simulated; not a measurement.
{"material": "amorphous SiO₂/largely crystalline HfO₂ with an oxide layer of 50% Bi and 50% Rb", "family": "dipole layers between amorphous silica and largely crystalline hafnia", "design": {"dopant": "Rb", "codopant": "Bi", "share": 50}, "added_cations_1e14_per_cm2": {"Bi": 3.63, "Rb": 3.63}, "method": "Learned potentials made this structure. NEP89 quenched the two films, and PET-MAD relaxed them, and then, with every mass set to 25 u, melted the middle of the stack at 5000 K, held it at 3200 K for 4.5 ps, cooled it to 1400 K in 9 ps and then to 100 K, and relaxed it. r²SCAN at 500 eV (PAW, Γ point, dipole correction) then relaxed it for up to 12 steps, towards 0.12 eV/Å. Atoms tagged 0 stayed where the potentials put them, and those tagged 2 moved as one body. The undoped stacks' and crystalline oxides' values were calculated beforehand in the DFT code, with the same PAW files. A threshold shift is the vacuum step of a blank, which is the same stack with a layer of HfO₂, less this stack's.", "check_against_measurements": "This method missed its check: for six elements, differences between mean shifts were 0.32 V off, where 0.25 was allowed and predicting no change gives 0.44. That supports a large change's direction, and not its size. The other quantities are unchecked. No measured shift was compared for Bi. No measured shift was compared for Rb.", "limits": "There is no silicon channel, gate metal or fixed charge, and the layer was put at the interface by hand. The potentials have no explicit long-range electrostatics. PET-MAD's energies favour large dipoles more than r²SCAN's do, so it probably exaggerates differences between layers. The slab's free faces can set its gap. The melt's height is fixed by an assumed volume for each oxide, which the added thickness mostly repeats.", "note": "This is one small glass. Its step scatters from glass to glass by 0.6 to 1.2 V, depending on the layer, so only the mean of many is a prediction. A state's shares are as the DFT code divides it among the atoms, and another division would give other shares.", "zero_of_the_shifts": "The blank only adds HfO₂ to HfO₂, which should shift nothing, yet its vacuum step lies 0.26 ± 0.05 V from that of the stack with no layer, for an unknown cause. So the zero of these shifts is unsure by about that much, and those from the blank were mostly more negative than the measured ones.", "threshold_shift_of_all_cells_V": {"mean": -1.422, "standard_error": 0.084, "cells": 125, "mean_from_the_stack_with_no_layer": -1.171}, "r2SCAN": {"vacuum_step_hafnia_less_silica_eV": -0.525, "slab_gap_eV": 2.95, "highest_filled_state_shares": {"Si": 0.0, "O": 0.94, "Hf": 0.05, "Bi": 0.0, "Rb": 0.01}, "lowest_empty_state_shares": {"Si": 0.01, "O": 0.41, "Hf": 0.02, "Bi": 0.53, "Rb": 0.02}, "threshold_shift_V": -1.308, "largest_force_left_eV_per_angstrom": 0.119, "dopants": {"Bi": {"effective_coordination_number": 3.48, "oxygen_bond_angstrom": 2.185, "share_of_its_oxygens_on_Si": 0.54, "share_of_its_oxygens_on_Hf": 0.38}, "Rb": {"effective_coordination_number": 7.06, "oxygen_bond_angstrom": 3.03, "share_of_its_oxygens_on_Si": 0.57, "share_of_its_oxygens_on_Hf": 0.47}}, "Si_O_Si_bridges": 43, "oxygens_on_one_Si": 11, "O_O_bonds": 0}, "structure_from_the_learned_potentials": {"cell_angstrom": [10.5, 10.5, 30.0], "elements": "Si O O O O Si O Si O O O O O O O O Si O O O O Si Si O Si Si Si Si O O O O O O O O O Si O O O Si Si O O O Si O Si Si Si Si O O Si O O O O O O O Si Si O O Si Si O Si O O Hf O O O Hf O O Hf O Hf Hf Hf O O O Hf Hf Hf O O O O O O O O O O O Hf O Hf Hf O O O Hf Hf O Hf O Hf O O O O O Hf Hf O O O O O Hf O O O O Hf Hf O Hf O O O O O O O Hf Hf O Bi Bi Rb Rb O O Rb O Bi O Rb Bi O O O", "tags": "1111100110011010000000000111011101111111110010011001101101101011000000012121111111212112121212121221222211211111112122222122211122122111222212221111111111111111", "positions_angstrom": [[1.596, 9.691, 11.562], [6.096, 3.728, 13.632], [6.648, 8.819, 17.747], [1.905, 8.15, 11.198], [4.247, 0.06, 10.668], [8.188, 0.898, 7.02], [1.486, 5.811, 5.371], [4.292, 0.134, 12.303], [10.345, 6.601, 12.014], [5.612, 6.841, 7.368], [10.018, 4.666, 8.631], [8.081, 3.202, 10.121], [8.792, 3.88, 13.67], [2.063, 1.444, 7.991], [8.837, 9.043, 10.51], [3.98, 1.221, 6.043], [5.26, 0.381, 6.613], [0.76, 6.857, 7.687], [5.217, 0.581, 8.214], [10.128, 4.132, 6.124], [8.543, 2.496, 7.347], [6.962, 6.324, 8.166], [1.515, 7.2, 6.28], [6.756, 0.891, 6.208], [4.861, 9.972, 9.322], [1.31, 6.626, 11.419], [9.266, 2.164, 10.62], [7.603, 2.446, 19.386], [9.312, 0.175, 6.046], [3.597, 3.908, 12.81], [7.399, 5.157, 11.863], [2.381, 6.059, 12.527], [3.102, 7.544, 6.494], [0.138, 9.9, 12.218], [5.588, 3.506, 11.055], [2.706, 10.275, 12.616], [6.264, 9.334, 9.898], [10.174, 3.068, 13.348], [1.665, 0.024, 10.187], [10.232, 1.61, 9.422], [6.537, 5.42, 9.472], [4.997, 3.191, 12.552], [1.259, 4.335, 6.085], [4.125, 8.691, 8.629], [1.496, 5.814, 9.995], [7.865, 5.227, 7.301], [2.407, 1.551, 6.361], [8.274, 9.363, 13.114], [7.421, 4.676, 13.445], [0.943, 5.465, 8.508], [9.067, 4.085, 7.38], [7.764, 9.153, 9.315], [3.591, 0.914, 18.944], [0.387, 9.993, 7.91], [9.046, 9.96, 11.846], [10.215, 1.795, 14.301], [1.448, 0.438, 5.665], [8.521, 0.93, 11.382], [2.683, 5.026, 15.06], [7.754, 7.709, 8.599], [10.203, 2.834, 11.726], [8.077, 10.421, 8.365], [6.947, 4.281, 10.573], [2.404, 4.757, 13.515], [0.643, 8.482, 5.728], [5.111, 9.277, 6.289], [0.287, 9.986, 6.287], [4.492, 8.036, 7.172], [2.027, 2.975, 5.627], [0.948, 0.635, 8.912], [1.867, 4.512, 7.588], [0.984, 4.006, 13.495], [8.454, 9.718, 23.09], [6.373, 3.499, 19.896], [4.573, 9.712, 24.576], [8.64, 2.789, 20.737], [10.237, 1.084, 20.49], [5.29, 9.666, 13.078], [8.8, 1.013, 19.032], [2.062, 6.012, 19.411], [4.75, 10.105, 16.021], [4.822, 7.942, 20.525], [0.62, 0.957, 24.187], [1.462, 4.472, 16.625], [7.339, 0.97, 22.807], [3.485, 6.318, 20.964], [10.145, 3.933, 16.215], [5.871, 0.964, 24.201], [0.287, 7.77, 17.48], [3.211, 6.202, 23.096], [6.023, 9.537, 20.504], [1.764, 9.704, 24.615], [7.322, 1.395, 15.448], [4.574, 6.206, 24.578], [0.873, 5.977, 21.051], [1.766, 6.202, 24.615], [0.691, 9.832, 20.69], [7.019, 6.218, 24.629], [1.769, 2.703, 24.614], [1.055, 1.098, 18.902], [4.624, 4.462, 22.613], [0.622, 7.955, 24.192], [4.62, 0.96, 22.615], [0.621, 4.455, 24.191], [2.304, 2.688, 19.243], [3.713, 2.646, 20.908], [4.577, 2.714, 24.57], [1.01, 4.296, 18.837], [2.126, 9.846, 19.18], [10.054, 7.864, 20.492], [1.395, 7.923, 19.466], [4.799, 0.817, 20.502], [8.735, 6.217, 21.023], [10.028, 4.679, 20.432], [9.866, 0.969, 22.603], [0.783, 2.811, 20.761], [9.871, 7.963, 22.608], [4.624, 7.954, 22.618], [9.824, 9.718, 24.561], [5.87, 4.464, 24.203], [8.457, 6.218, 23.096], [9.311, 8.694, 18.667], [7.342, 7.966, 22.81], [7.02, 2.716, 24.623], [7.016, 9.716, 24.62], [8.65, 9.556, 20.987], [4.95, 4.66, 20.493], [5.878, 6.376, 19.981], [2.093, 0.955, 22.799], [9.825, 6.213, 24.569], [3.856, 8.412, 18.78], [8.455, 2.719, 23.092], [3.21, 9.706, 23.098], [10.077, 6.294, 18.906], [7.64, 9.808, 19.226], [3.476, 9.736, 20.971], [9.868, 4.466, 22.607], [2.097, 7.953, 22.806], [7.341, 4.471, 22.812], [2.093, 4.454, 22.801], [1.485, 9.341, 17.313], [9.827, 2.714, 24.563], [5.872, 7.962, 24.205], [3.209, 2.706, 23.093], [3.57, 4.533, 19.064], [4.81, 8.238, 16.931], [9.265, 1.991, 16.431], [5.027, 7.166, 11.662], [5.204, 2.566, 16.836], [1.833, 6.358, 17.357], [4.693, 1.63, 12.762], [7.726, 5.889, 17.507], [6.481, 1.163, 19.334], [6.654, 10.02, 14.886], [7.378, 6.002, 14.345], [2.13, 0.617, 15.351], [9.158, 7.289, 13.792], [7.993, 3.143, 17.954], [2.414, 2.864, 17.167], [9.923, 7.432, 15.762]]}, "structure_after_r2SCAN": {"cell_angstrom": [10.5, 10.5, 30.0], "elements": "Si O O O O Si O Si O O O O O O O O Si O O O O Si Si O Si Si Si Si O O O O O O O O O Si O O O Si Si O O O Si O Si Si Si Si O O Si O O O O O O O Si Si O O Si Si O Si O O Hf O O O Hf O O Hf O Hf Hf Hf O O O Hf Hf Hf O O O O O O O O O O O Hf O Hf Hf O O O Hf Hf O Hf O Hf O O O O O Hf Hf O O O O O Hf O O O O Hf Hf O Hf O O O O O O O Hf Hf O Bi Bi Rb Rb O O Rb O Bi O Rb Bi O O O", "tags": "1111100110011010000000000111011101111111110010011001101101101011000000012121111111212112121212121221222211211111112122222122211122122111222212221111111111111111", "positions_angstrom": [[1.672, 9.689, 11.511], [5.95, 3.752, 13.573], [6.576, 9.084, 17.457], [2.019, 8.188, 11.042], [4.274, 0.106, 10.654], [8.188, 0.898, 7.02], [1.486, 5.811, 5.371], [4.337, 0.134, 12.29], [10.342, 6.842, 11.795], [5.612, 6.841, 7.368], [10.018, 4.666, 8.631], [7.982, 3.092, 10.105], [8.662, 4.025, 13.682], [2.063, 1.444, 7.991], [8.894, 9.043, 10.445], [3.98, 1.221, 6.043], [5.26, 0.381, 6.613], [0.76, 6.857, 7.687], [5.217, 0.581, 8.214], [10.128, 4.132, 6.124], [8.543, 2.496, 7.347], [6.962, 6.324, 8.166], [1.515, 7.2, 6.28], [6.756, 0.891, 6.208], [4.861, 9.972, 9.322], [1.336, 6.72, 11.315], [9.208, 2.113, 10.648], [7.513, 2.681, 19.25], [9.312, 0.175, 6.046], [3.448, 3.918, 12.658], [7.312, 5.117, 11.802], [2.334, 6.164, 12.492], [3.102, 7.544, 6.494], [0.221, 9.882, 12.182], [5.497, 3.466, 10.992], [2.772, 10.198, 12.604], [6.27, 9.334, 9.894], [10.051, 3.22, 13.323], [1.721, 0.077, 10.172], [10.212, 1.576, 9.462], [6.515, 5.375, 9.426], [4.868, 3.202, 12.478], [1.259, 4.335, 6.085], [4.125, 8.691, 8.629], [1.541, 5.797, 9.968], [7.865, 5.227, 7.301], [2.407, 1.551, 6.361], [8.407, 9.102, 13.061], [7.248, 4.74, 13.407], [0.943, 5.465, 8.508], [9.067, 4.085, 7.38], [7.766, 9.152, 9.311], [3.512, 1.123, 18.787], [0.387, 9.993, 7.91], [9.129, 9.855, 11.833], [10.135, 1.947, 14.264], [1.448, 0.438, 5.665], [8.565, 0.852, 11.473], [2.703, 5.071, 14.947], [7.754, 7.709, 8.599], [10.062, 2.942, 11.712], [8.077, 10.421, 8.365], [6.873, 4.22, 10.525], [2.332, 4.827, 13.418], [0.643, 8.482, 5.728], [5.111, 9.277, 6.289], [0.287, 9.986, 6.287], [4.492, 8.036, 7.172], [2.027, 2.975, 5.627], [0.948, 0.635, 8.912], [1.867, 4.512, 7.588], [0.846, 4.202, 13.427], [8.368, 9.934, 22.916], [6.284, 3.738, 19.73], [4.487, 9.927, 24.402], [8.53, 2.975, 20.601], [10.137, 1.273, 20.333], [5.417, 9.728, 13.013], [8.711, 1.229, 18.853], [1.974, 6.236, 19.227], [4.718, 10.32, 15.82], [4.729, 8.148, 20.359], [0.533, 1.173, 24.012], [1.399, 4.657, 16.497], [7.253, 1.185, 22.632], [3.393, 6.527, 20.782], [10.071, 4.208, 16.068], [5.784, 1.18, 24.026], [0.208, 8.005, 17.303], [3.125, 6.418, 22.921], [5.937, 9.732, 20.268], [1.678, 9.92, 24.44], [7.332, 1.56, 15.563], [4.487, 6.422, 24.403], [0.796, 6.184, 20.875], [1.679, 6.418, 24.44], [0.616, 10.034, 20.542], [6.932, 6.434, 24.454], [1.682, 2.919, 24.439], [0.958, 1.293, 18.755], [4.537, 4.678, 22.438], [0.535, 8.171, 24.017], [4.533, 1.175, 22.44], [0.534, 4.67, 24.016], [2.204, 2.883, 19.094], [3.629, 2.868, 20.727], [4.49, 2.93, 24.395], [0.934, 4.507, 18.667], [2.044, 10.056, 19.028], [9.966, 8.079, 20.32], [1.304, 8.139, 19.291], [4.717, 1.028, 20.334], [8.655, 6.436, 20.835], [9.952, 4.896, 20.266], [9.78, 1.185, 22.429], [0.682, 3.014, 20.594], [9.784, 8.179, 22.433], [4.537, 8.17, 22.444], [9.737, 9.934, 24.387], [5.784, 4.68, 24.028], [8.37, 6.434, 22.921], [9.214, 8.903, 18.492], [7.255, 8.182, 22.636], [6.933, 2.931, 24.448], [6.93, 9.931, 24.445], [8.564, 9.804, 20.796], [4.838, 4.872, 20.311], [5.763, 6.592, 19.762], [2.006, 1.17, 22.624], [9.738, 6.428, 24.394], [3.773, 8.611, 18.605], [8.368, 2.934, 22.917], [3.123, 9.921, 22.923], [10.023, 6.512, 18.726], [7.559, 10.032, 19.035], [3.403, 9.944, 20.794], [9.782, 4.682, 22.432], [2.011, 8.169, 22.631], [7.255, 4.687, 22.637], [2.007, 4.67, 22.626], [1.441, 9.55, 17.15], [9.741, 2.93, 24.389], [5.786, 8.178, 24.03], [3.123, 2.922, 22.918], [3.483, 4.743, 18.856], [4.689, 8.456, 16.741], [9.267, 2.228, 16.426], [5.102, 7.187, 11.888], [5.086, 2.818, 16.629], [1.742, 6.579, 17.158], [4.582, 1.656, 12.774], [7.596, 6.121, 17.402], [6.404, 1.396, 19.187], [6.707, 10.192, 14.934], [7.09, 6.099, 14.23], [2.057, 0.807, 15.156], [9.167, 7.137, 13.693], [7.98, 3.412, 17.86], [2.283, 3.01, 17.022], [9.783, 7.839, 15.59]]}, "run_times": ["melt and quench of 2 cells with the learned potential PET-MAD, 64 runs (160 atoms): 1,852 to 6,949 s each on 4 vCPUs (AMD EPYC, Intel Xeon).", "r²SCAN relaxation, 125 runs (160 atoms): 99 to 931 s each on 16 vCPUs (AMD EPYC, Intel Xeon).", "HSE06 single point, 3 runs (160 atoms): 389 to 431 s each on 16 vCPUs (AMD EPYC)."]}